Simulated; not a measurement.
{"formula": "CrMoN2", "space_group": "P6_3/mmc", "property": "relaxed structure and formation energy", "method": {"name": "r²SCAN", "program": "dft", "known_error": "On magnetic metals in our tests, it missed measured formation enthalpies by 0.08 eV per atom and volumes by 2% on average. Its competing phases and elements may have used any of our builds. Put on one zero, their energies agreed within 0.13 meV per atom in nine of ten, but about one magnetic run in fifty ended in another state."}, "notes": ["A learned potential took the relaxation's first steps, and DFT finished it. No distortion of lower symmetry was looked for, except any that an order of spins or orbitals brings, so the crystal may be unstable against one.", "The hull is built from a list of measured and predicted phases of these elements, in the same method. Most of those were relaxed by a learned potential and then loosely by DFT, which in a few left the potential's cell as it was.", "In our tests the cohesive energies of 22 transition metals missed by 0.4 eV per atom on average, and a compound carries its elements' errors in proportion.", "The states at the Fermi level are averaged over about 0.1 eV.", "Our list of phases has no other structure of this formula, so none was compared.", "r²SCAN can give a metal moments that are too large, or that the real one lacks, and can choose the wrong order."], "structure": {"cell": {"a": 2.864, "c": 10.723}, "sites": [["Cr", "2a", 0, 0, 0], ["Mo", "2b", 0, 0, 0.25], ["N", "4f", "1/3", "2/3", 0.1223]], "relaxed_in": "r²SCAN", "before_relaxation": {"source": "a guess, made by putting other elements into another crystal's structure, and relaxing or resizing it with learned potentials", "space_group": "P6_3/mmc", "cell": {"a": 2.86, "c": 10.812}, "sites": [["Cr", "2a", 0, 0, 0], ["Mo", "2b", 0, 0, 0.25], ["N", "4f", "1/3", "2/3", 0.1219]]}}, "values": {"formation_energy_eV_per_atom": -0.638, "energy_above_hull_meV_per_atom": 66, "cohesive_energy_eV_per_atom": 5.31, "band_gap_eV": 0.0, "states_at_fermi_level_per_eV_per_atom": 0.35, "unenhanced_sommerfeld_coefficient_mJ_per_K2_per_mol_of_atoms": 0.84, "density_g_per_cm3": 7.67, "volume_Å3_per_atom": 9.52, "magnetic_order": "antiferromagnetic", "kind_of_order_is_decided_in_this_method": true, "net_moment_μB_per_formula_unit": 0.0, "dimensions_of_bonding": 3, "is_polar": false, "nearest_neighbours_Å": {"Cr–N": 2.11, "Mo–N": 2.15}, "neighbours": {"Cr": "6 N at 2.11 Å, 2 Mo at 2.68 Å and 6 Cr at 2.86 Å [CrN₆ octahedron, angles 85 to 95°]", "Mo": "6 N at 2.15 Å, 2 Cr at 2.68 Å and 6 Mo at 2.86 Å [MoN₆ trigonal prism]", "N": "3 Cr at 2.11 Å and 3 Mo at 2.15 Å"}, "lowest_mixture_of_other_formulas": [{"formula": "CrN", "space_group": "Fm-3m", "share_of_atoms": 0.5, "formation_energy_eV_per_atom": -0.862, "structure_is_from": "the Materials Project"}, {"formula": "Mo5N6", "space_group": "P6_3/mcm", "share_of_atoms": 0.458, "formation_energy_eV_per_atom": -0.595, "structure_is_by_analogy": true}, {"formula": "Mo", "share_of_atoms": 0.042}], "energy_above_that_mixture_meV_per_atom": 66}, "notes_on_the_results": {"notes": ["Through its 6 N, Cr shares faces with 2 Mo, edges with 6 Cr, and corners with 12 Mo. Through its 6 N, Mo shares faces with 2 Cr, edges with 6 Mo, and corners with 12 Cr.", "The formation energy is relative to antiferromagnetic bcc Cr, bcc Mo and N₂ molecules.", "The relaxed crystal is itself among the listed phases, one built by analogy with a form of MnMoN₂.", "In its magnetic order, a distortion shifts atoms by up to 0.06 Å, which is averaged out in the structure that is given. Before that averaging, Cr has 6 N (2 at 2.09, 2 at 2.10 and 2 at 2.14 Å)."]}, "run_times": {"relaxation_and_ground_state": ["The learned potential PET-OMat, first guess at the structure, which DFT may not use (8 atoms): 8 s on 4 vCPUs (AMD EPYC).", "r²SCAN single point, 11 runs: from 6 s (8 atoms, 192 k-points, spin-polarised) to 25 s (16 atoms, 288 k-points, spin-polarised, light settings) on 4 vCPUs (AMD EPYC), summing to 2.1 min.", "r²SCAN single point, 10 runs (spin-polarised): from 10 s (16 atoms, 288 k-points, light settings) to 83 s (32 atoms, 600 k-points) on 16 vCPUs, summing to 4.7 min.", "r²SCAN relaxation, 6 runs (spin-polarised): from 11 s (8 atoms, 1,445 k-points, 5 steps) to 64 s (32 atoms, 128 k-points, 7 steps) on 16 vCPUs, summing to 2.6 min.", "r²SCAN single point with band energies (32 atoms, 600 k-points, bands at 165 k-points, spin-polarised): 96 s on 16 vCPUs (AMD EPYC).", "Together these used 2.5 vCPU-hours."]}}